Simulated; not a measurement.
{"material": "amorphous B₂Hf₂O₇ on InAs", "family": "amorphous insulators on silicon, germanium and other cubic channels", "design": {"channel": "InAs", "host": "B", "guest": "Hf", "share": 0.5, "nitrogen": 0}, "what": "one cell of amorphous B₂Hf₂O₇", "formula": "Hf20B20O70", "method": "Quenched from the melt with the learned potential PET-MAD, which also gave the vibrations, and relaxed with its cell in r²SCAN (our DFT code). The gap with vibrations is from one snapshot, so its difference from the gap at rest is noisy. A gap is at Γ. It passes over one filled level for every 20 anions, and up to as many empty ones that are spread over fewer than ten atoms. The optical permittivity is from r²SCAN in VASP.", "check_against_measurements": {"summary": "This method failed its check, against internal photoemission from one group on 12 channels and photoemission from seven groups on silicon. Between channels, a change in the insulator's conduction edge over the channel's valence edge was 0.68 eV off (root mean square), where 0.5 was allowed and predicting no change gives 0.70. A change of insulator was 0.69 eV off for electrons, against 0.64, and 0.87 for holes, against 0.92. Without silica, both were about twice as far off as predicting no change. Against internal photoemission, the conduction edges of insulators other than silica lay 0.5 eV too low on silicon, on average, and 0.5 eV too high on germanium. Barriers for holes were 0.7 eV too high on average, and Al₂O₃'s and HfO₂'s on silicon 0.9 to 2.3 eV too high. Nine of the alloy channels weren't compared, SiGe among them. The channel's gap, which the barrier for electrons subtracts, is unchecked, as are the density, the permittivity and the bonds.", "properties": {}}, "caveats": ["By our own rule, a cell is partly crystallised if its cations' strongest Bragg peak is over half a perfect crystal's. Glassy ones have 0.15 to 0.4 of it, and some lie between.", "The hybrid's gaps of these glasses can miss those of real films by about 2 eV either way. Silica's is 9.9 eV against a measured 8.9 (Afanas'ev and Stesmans, 2000)."], "quench_ps": 14.7, "partly_crystallised": false, "density_g_cm3": 5.459, "optical_permittivity_zz": 2.986, "gap_ev": {"r2scan": 4.991, "hse06": 6.112, "dielectric_dependent_pbe0": 7.679, "dielectric_dependent_pbe0_with_vibrations": 7.083}, "cations": {"B": {"anions_around": 3.1, "median_bond_angstrom": 1.378}, "Hf": {"anions_around": 6.05, "median_bond_angstrom": 2.097}}, "largest_force_left_ev_angstrom": 0.056, "structure_from_learned_potential": {"lattice_angstrom": [[11.479, 0.0, 0.0], [0.0, 11.479, 0.0], [0.0, 0.0, 11.479]], "sites_fractional": [["O", 0.568, 0.3131, 0.2284], ["B", 0.2984, 0.5006, 0.7398], ["O", 0.8023, 0.8815, 0.8663], ["O", 0.0129, 0.8953, 0.8284], ["B", 0.9613, 0.8772, 0.421], ["O", 0.1428, 0.461, 0.2229], ["B", 0.6753, 0.5843, 0.8906], ["O", 0.333, 0.9448, 0.1201], ["O", 0.4052, 0.2479, 0.6686], ["Hf", 0.0324, 0.4781, 0.3591], ["O", 0.5813, 0.767, 0.185], ["Hf", 0.5702, 0.2858, 0.5333], ["O", 0.6676, 0.7234, 0.6258], ["Hf", 0.995, 0.2593, 0.7657], ["O", 0.3573, 0.6471, 0.3045], ["O", 0.1517, 0.8886, 0.0362], ["O", 0.7269, 0.0037, 0.7105], ["Hf", 0.9138, 0.7509, 0.8408], ["B", 0.3325, 0.0595, 0.0935], ["O", 0.2783, 0.47, 0.6194], ["O", 0.7116, 0.0728, 0.9636], ["B", 0.2758, 0.2157, 0.959], ["B", 0.6688, 0.8162, 0.1269], ["O", 0.6839, 0.4051, 0.3911], ["Hf", 0.8142, 0.6746, 0.533], ["O", 0.5395, 0.9504, 0.6855], ["O", 0.5078, 0.7602, 0.7876], ["O", 0.2993, 0.7458, 0.0771], ["B", 0.6627, 0.0096, 0.0526], ["Hf", 0.8789, 0.0366, 0.8225], ["O", 0.8933, 0.7251, 0.6763], ["O", 0.6486, 0.3214, 0.7276], ["Hf", 0.5265, 0.6891, 0.325], ["O", 0.458, 0.0461, 0.3924], ["O", 0.4663, 0.6425, 0.4948], ["Hf", 0.6553, 0.2179, 0.8769], ["O", 0.648, 0.8919, 0.0358], ["Hf", 0.9329, 0.7306, 0.1969], ["O", 0.2745, 0.0966, 0.9895], ["Hf", 0.5496, 0.4425, 0.1007], ["O", 0.6049, 0.1289, 0.5941], ["B", 0.6736, 0.3065, 0.3051], ["Hf", 0.2681, 0.6027, 0.1611], ["O", 0.6012, 0.535, 0.2516], ["O", 0.1393, 0.2329, 0.6681], ["O", 0.2048, 0.837, 0.3756], ["O", 0.0385, 0.6122, 0.8594], ["Hf", 0.2747, 0.278, 0.5459], ["Hf", 0.0905, 0.3882, 0.0602], ["O", 0.3893, 0.4959, 0.1017], ["O", 0.1565, 0.4078, 0.4761], ["O", 0.2206, 0.2891, 0.0308], ["O", 0.7712, 0.2984, 0.2266], ["B", 0.6261, 0.4343, 0.7117], ["O", 0.3556, 0.9187, 0.5311], ["O", 0.2108, 0.504, 0.8161], ["O", 0.6419, 0.5516, 0.996], ["O", 0.4599, 0.8402, 0.3829], ["O", 0.687, 0.6161, 0.411], ["O", 0.0399, 0.1171, 0.8844], ["O", 0.9243, 0.5286, 0.523], ["O", 0.6289, 0.0577, 0.156], ["O", 0.5921, 0.3202, 0.9885], ["B", 0.1236, 0.8054, 0.3029], ["O", 0.9465, 0.338, 0.332], ["O", 0.2066, 0.1415, 0.4746], ["B", 0.2623, 0.8578, 0.0716], ["Hf", 0.4994, 0.6272, 0.6657], ["B", 0.6643, 0.5143, 0.3519], ["O", 0.3338, 0.7264, 0.6508], ["O", 0.6381, 0.5291, 0.7851], ["O", 0.95, 0.321, 0.127], ["O", 0.0115, 0.9475, 0.4952], ["O", 0.8332, 0.2093, 0.8367], ["O", 0.2091, 0.9836, 0.7036], ["B", 0.0522, 0.628, 0.977], ["Hf", 0.1071, 0.0622, 0.5891], ["B", 0.426, 0.9436, 0.4358], ["Hf", 0.5241, 0.1389, 0.262], ["O", 0.4087, 0.5205, 0.7682], ["O", 0.9188, 0.5889, 0.2834], ["O", 0.3877, 0.1413, 0.1552], ["O", 0.1284, 0.5641, 0.0368], ["O", 0.1195, 0.7129, 0.2287], ["O", 0.3144, 0.8957, 0.8726], ["O", 0.8682, 0.804, 0.4354], ["O", 0.6465, 0.2101, 0.3831], ["O", 0.5811, 0.4634, 0.6046], ["B", 0.0888, 0.4996, 0.8036], ["B", 0.6221, 0.0365, 0.659], ["B", 0.2013, 0.5053, 0.5328], ["Hf", 0.1593, 0.977, 0.8861], ["O", 0.955, 0.099, 0.6751], ["O", 0.1841, 0.6106, 0.4844], ["O", 0.9053, 0.3642, 0.6538], ["O", 0.0508, 0.5053, 0.685], ["O", 0.7825, 0.7951, 0.1595], ["O", 0.3201, 0.249, 0.8553], ["B", 0.8866, 0.3161, 0.2298], ["B", 0.4111, 0.2137, 0.7829], ["O", 0.7431, 0.6799, 0.8671], ["O", 0.9698, 0.7017, 0.0229], ["B", 0.9573, 0.4635, 0.6233], ["Hf", 0.6632, 0.8319, 0.7638], ["Hf", 0.3154, 0.7402, 0.473], ["Hf", 0.3728, 0.8838, 0.7169], ["O", 0.5018, 0.1519, 0.8262], ["O", 0.0098, 0.8613, 0.3046], ["O", 0.4225, 0.3, 0.4534], ["O", 0.0421, 0.4, 0.8774]]}, "structure_after_r2scan": {"lattice_angstrom": [[11.183, 0.112, 0.34], [0.112, 11.834, -0.029], [0.34, -0.029, 11.289]], "sites_fractional": [["O", 0.5681, 0.3147, 0.2273], ["B", 0.2994, 0.5019, 0.7436], ["O", 0.7878, 0.8733, 0.8676], ["O", 0.0068, 0.8981, 0.8347], ["B", 0.9574, 0.8953, 0.4172], ["O", 0.1499, 0.4764, 0.2239], ["B", 0.6871, 0.572, 0.8775], ["O", 0.3138, 0.9416, 0.1337], ["O", 0.4041, 0.2408, 0.6615], ["Hf", 0.0404, 0.4892, 0.3687], ["O", 0.5947, 0.7392, 0.1608], ["Hf", 0.5729, 0.278, 0.534], ["O", 0.668, 0.7085, 0.6004], ["Hf", 0.9893, 0.2538, 0.7778], ["O", 0.3575, 0.6563, 0.2977], ["O", 0.1481, 0.8831, 0.0273], ["O", 0.7428, 0.9946, 0.7005], ["Hf", 0.9124, 0.7539, 0.8371], ["B", 0.3092, 0.0554, 0.1177], ["O", 0.2837, 0.4678, 0.623], ["O", 0.7056, 0.0704, 0.9595], ["B", 0.2703, 0.2035, 0.9666], ["B", 0.6707, 0.8233, 0.133], ["O", 0.6801, 0.3989, 0.3904], ["Hf", 0.8252, 0.6731, 0.5102], ["O", 0.5561, 0.945, 0.6612], ["O", 0.5172, 0.7633, 0.7731], ["O", 0.3085, 0.7525, 0.0618], ["B", 0.6508, 0.0212, 0.0602], ["Hf", 0.8687, 0.0316, 0.8325], ["O", 0.8753, 0.7466, 0.6675], ["O", 0.6402, 0.3219, 0.7298], ["Hf", 0.5336, 0.6805, 0.3124], ["O", 0.4803, 0.0322, 0.3987], ["O", 0.4642, 0.632, 0.4866], ["Hf", 0.6407, 0.2132, 0.8728], ["O", 0.6392, 0.9069, 0.0597], ["Hf", 0.9333, 0.752, 0.2159], ["O", 0.2567, 0.0946, 0.0122], ["Hf", 0.5532, 0.4365, 0.0954], ["O", 0.6262, 0.1306, 0.597], ["B", 0.6743, 0.3038, 0.3001], ["Hf", 0.2723, 0.6175, 0.1526], ["O", 0.6054, 0.5244, 0.2473], ["O", 0.1392, 0.2266, 0.668], ["O", 0.1998, 0.8365, 0.3914], ["O", 0.0198, 0.6059, 0.87], ["Hf", 0.2696, 0.2712, 0.5412], ["Hf", 0.1093, 0.4003, 0.0586], ["O", 0.3943, 0.5048, 0.0954], ["O", 0.1622, 0.4077, 0.4791], ["O", 0.2402, 0.294, 0.0344], ["O", 0.7789, 0.3001, 0.2193], ["B", 0.621, 0.4314, 0.7064], ["O", 0.3627, 0.9092, 0.5287], ["O", 0.2063, 0.5055, 0.8238], ["O", 0.6653, 0.5212, 0.9817], ["O", 0.4796, 0.8309, 0.378], ["O", 0.6968, 0.6051, 0.3999], ["O", 0.0317, 0.1147, 0.8948], ["O", 0.9225, 0.5263, 0.5369], ["O", 0.6057, 0.0836, 0.1528], ["O", 0.5587, 0.3069, 0.9868], ["B", 0.1292, 0.8196, 0.3053], ["O", 0.9404, 0.3662, 0.3311], ["O", 0.2111, 0.1387, 0.4677], ["B", 0.2594, 0.8586, 0.0674], ["Hf", 0.5018, 0.6252, 0.6575], ["B", 0.6664, 0.505, 0.3485], ["O", 0.3347, 0.7268, 0.654], ["O", 0.6449, 0.5283, 0.7694], ["O", 0.969, 0.33, 0.1265], ["O", 0.998, 0.9604, 0.4981], ["O", 0.8236, 0.2064, 0.8403], ["O", 0.2042, 0.9756, 0.699], ["B", 0.0388, 0.6324, 0.9863], ["Hf", 0.1069, 0.0596, 0.5882], ["B", 0.4436, 0.9316, 0.434], ["Hf", 0.5008, 0.1548, 0.2797], ["O", 0.4093, 0.5264, 0.7721], ["O", 0.931, 0.6215, 0.3255], ["O", 0.3548, 0.1311, 0.1896], ["O", 0.1244, 0.5762, 0.041], ["O", 0.1261, 0.731, 0.2283], ["O", 0.3282, 0.9225, 0.8693], ["O", 0.8672, 0.8179, 0.4227], ["O", 0.6519, 0.2084, 0.3778], ["O", 0.5719, 0.4534, 0.6002], ["B", 0.0817, 0.497, 0.8116], ["B", 0.6395, 0.0318, 0.6483], ["B", 0.2069, 0.5017, 0.5381], ["Hf", 0.1572, 0.9825, 0.8857], ["O", 0.9554, 0.1012, 0.6848], ["O", 0.1865, 0.6041, 0.4898], ["O", 0.9066, 0.3645, 0.6677], ["O", 0.049, 0.5063, 0.6922], ["O", 0.7818, 0.8202, 0.181], ["O", 0.299, 0.2144, 0.8479], ["B", 0.8933, 0.3293, 0.2278], ["B", 0.4018, 0.197, 0.7749], ["O", 0.7464, 0.6706, 0.8591], ["O", 0.9597, 0.7107, 0.0361], ["B", 0.9552, 0.4623, 0.6358], ["Hf", 0.6801, 0.823, 0.7359], ["Hf", 0.3159, 0.7363, 0.4749], ["Hf", 0.3851, 0.8823, 0.712], ["O", 0.4961, 0.1395, 0.8163], ["O", 0.0194, 0.8867, 0.2994], ["O", 0.4278, 0.273, 0.4382], ["O", 0.0402, 0.3984, 0.8837]]}, "run_times": ["r²SCAN and HSE06 on the channel's crystal in our DFT code (8 atoms): 52 s on 16 vCPUs (AMD EPYC).", "melt, quench and vibrations of the glass with PET-MAD, 6 runs (110 atoms): 899 to 1,088 s each on 4 vCPUs (Intel Xeon).", "r²SCAN relaxation of the glass in our DFT code, 6 runs (110 atoms): 247 to 1,365 s each on 16 vCPUs (AMD EPYC, Intel Xeon).", "levels of the glass in our DFT code, once with HSE06 and twice with dielectric-dependent PBE0, 6 runs (110 atoms): 320 to 625 s each on 16 vCPUs (AMD EPYC, Intel Xeon).", "melt and quench of the insulator on the channel with PET-MAD, 10 runs (265 atoms): 1,028 to 1,504 s each on 16 vCPUs (AMD EPYC).", "r²SCAN relaxation of the stack in our DFT code, 10 runs (265 atoms): 371 to 854 s each on 16 vCPUs (AMD EPYC, Intel Xeon)."]}